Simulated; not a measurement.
{"formula": "Ga2AsP", "space_group": "I-42d", "property": "point defect", "of": {"defect": "P on Ga's site"}, "method": {"name": "DD-RSH-CAM supercell at one k-point, with the atoms held where r²SCAN left them after a search in PBEsol, and corrected for its size", "program": "VASP 6.6.1, with our DFT code for the band gap and the permittivities, and pydefect 0.10.1 for the correction"}, "notes": ["Charges from +2 to −4 were calculated, in a supercell of 48 atoms whose images lie 10.4 Å apart. There, at one mean-value k-point, away from Γ, VASP relaxed 25 defect structures with PBEsol, and then, with r²SCAN, the best at each charge that the defect held. A relaxation stops, often at its first step in the second functional, once it is predicted to gain under 4 meV more in the first or 8 meV in the second, and that gain is counted. One that runs out of steps may have up to 50 meV left. The size correction (after Kumagai and Oba) uses a static permittivity of 12.3 to 12.4 by axis.", "Only the nearest neighbours are listed, so longer bonds may be left out.", "The remaining notes are on the crystal's structure and ground state.", "The gap in r²SCAN is typically 20 to 30% too narrow, by our tests."], "caution": "Some of these results are doubtful; see the notes after them.", "values": {"host_band_gap_eV": 2.13, "stable_charges": [2, 1, 0, -1, -2], "transition_levels": [{"charges": "+2/+1", "above_valence_band_eV": 0.91, "below_conduction_band_eV": 1.22}, {"charges": "+1/0", "above_valence_band_eV": 1.09, "below_conduction_band_eV": 1.04}, {"charges": "0/-1", "above_valence_band_eV": 1.82, "below_conduction_band_eV": 0.31}, {"charges": "-1/-2", "above_valence_band_eV": 2.03, "below_conduction_band_eV": 0.1}]}, "structure": {"cell": {"a": 5.558, "c": 11.104}, "sites": [["Ga", "8d", 0.2621, 0.25, 0.125], ["As", "4a", 0, 0, 0], ["P", "4b", 0, 0, 0.5]], "relaxed_in": "r²SCAN", "starting_structure": "a calculated one from the Alexandria database"}, "ground_state": {"method": "r²SCAN", "program": "our DFT code", "energy_above_hull_meV_per_atom": 3, "magnetic_order": "none"}, "notes_on_the_results": {"notes": ["VASP then ran DD-RSH-CAM on five of the defect's structures and on the perfect cell, with the atoms held. Those are the states that were stable in r²SCAN or might become so, and the hybrid hasn't tested any other charge. The valence-band top is the perfect cell's highest level, moved by r²SCAN's step from its k-point to the true top, and the gap of 2.1 eV is DD-RSH-CAM's by our DFT code. DD-RSH-CAM's share of exact exchange falls from 100% at short range to 10% at long range, which is the inverse of the crystal's electronic permittivity, and is half way between at 0.4 Å.", "As the Fermi level rises through the gap, the defect's charge goes from +2 to +1, then 0, then −1, then −2. (+2/+1) lies 0.91 eV above the valence-band top and 1.22 eV below the conduction-band bottom. (+1/0) lies 1.09 eV above the valence-band top and 1.04 eV below the conduction-band bottom. (0/−1) lies 1.82 eV above the valence-band top and 0.31 eV below the conduction-band bottom. (−1/−2) lies 2.03 eV above the valence-band top and 0.10 eV below the conduction-band bottom.", "Counting from the valence-band top, the study from r²SCAN's energies, in HSE06's gap of 2.1 eV, has (+2/+1) at 0.74 eV; (+1/0) at 0.98 eV; (0/−1) at 1.62 eV; (−1/−2) at 1.88 eV. That puts (+2/+1) 1.32 eV, (+1/0) 1.07 eV, (0/−1) 0.43 eV and (−1/−2) 0.17 eV below HSE06's conduction-band bottom.", "At a charge of +2, it has 2 P at 2.25 Å and 2 As at 2.38 Å, where Ga had 2 P at 2.37 Å and 2 As at 2.45 Å. At a charge of +1, with one unpaired electron and 61% of the atoms' spin on one As and two P, it has 2 P at 2.31 Å and 2 As at 2.41 to 2.48 Å, where Ga had 2 P at 2.37 Å and 2 As at 2.45 Å. At a charge of 0, it has 2 P at 2.23 Å and 1 As at 2.36 Å, where Ga had 2 P at 2.37 Å and 2 As at 2.45 Å (of which 1 As is now 3.47 Å away), and lies 1.2 Å off the site. At a charge of −1, with one unpaired electron and 60% of the atoms' spin on one P and one As, it has 2 P at 2.19 Å and 1 As at 2.60 Å, where Ga had 2 P at 2.37 Å and 2 As at 2.45 Å (of which 1 As is now 3.50 Å away), and lies 1.3 Å off the site. At a charge of −2, it has 2 P at 2.14 Å, where Ga had 2 P at 2.37 Å and 2 As at 2.45 Å (of which 2 As are now 2.86 to 3.65 Å away), and lies 1.5 Å off the site.", "That near the conduction-band bottom, and at so high a charge, (−1/−2) may not lie in the gap at all, given the error of the correction for the cell's size.", "The charges +1 and −1 are stable by 0.10 eV at most, which is within this method's error, so they may not all be stable.", "The remaining notes are on the crystal's structure and ground state.", "An estimate puts this formula's other structure higher. It rests on a stored DFT result in our DFT code's r²SCAN+rVV10, shifted by a fit to the scale of our DFT code's r²SCAN. Only the shift depends on a structure that a learned potential relaxed."], "on_the_method": {"known_error": "This sort of defect wasn't checked systematically, but donors' levels deeper than 0.1 eV were 0.4 eV from measured ones on average, and anion vacancies' 0.2 eV."}}, "run_times": {"this_property": ["Our DFT code, r²SCAN DFPT permittivity and Born charges with their ground state (8 atoms, 5×5×5 k-mesh, 8×8×8 k-mesh for the density and further k-points of its own for the field's response): 27 s on 16 vCPUs (AMD EPYC).", "Our DFT code, RPA@r²SCAN dielectric matrix at one q-point with its ground state (8 atoms, 4 k-points, 715 empty bands, 150 eV screening cutoff): 23 s on 16 vCPUs (Intel Xeon).", "Our DFT code, DD-RSH-CAM single point (8 atoms, 75 k-points): 38 s on 16 vCPUs (Intel Xeon).", "Our DFT code, DD-RSH-CAM's screened stand-in single point with band energies (8 atoms, 75 k-points, bands at 3 k-points): 60 s on 16 vCPUs (Intel Xeon).", "Our DFT code, r²SCAN single point (8 atoms, 75 k-points): 8 s on 4 vCPUs (Intel Xeon).", "Our DFT code, HSE06 single point with band energies (8 atoms, 75 k-points, bands at 3 k-points): 26 s on 16 vCPUs (AMD EPYC).", "Our DFT code, r²SCAN single point with band energies (8 atoms, 147 k-points, bands at 4 k-points): 10 s on 4 vCPUs (Intel Xeon).", "Our DFT code, r²SCAN DFPT Γ-point phonons, permittivity and Born charges with their ground state (8 atoms, 5×5×5 k-mesh, 8×8×8 k-mesh for the density and further k-points of its own for the field's response): 42 s on 16 vCPUs (AMD EPYC).", "pydefect, finite-size charge corrections, 31 runs: 2 to 5 s each on 4 vCPUs, summing to 84 s.", "Its runs, timed or not, include those on the perfect crystal, and the semilocal search for the defect's structures."]}}